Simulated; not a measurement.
{"formula": "C8H14N4O6P2", "space_group": "P-1", "property": "spin–orbit splittings at the band edges", "method": {"name": "r²SCAN with spin–orbit coupling", "program": "dft", "known_error": "In our tests on 11 semiconductors with no atom heavier than tellurium, r²SCAN's split-off energies were typically 5% under the measured ones (in Carrier and Wei, arXiv:cond-mat/0403409), while its gaps are usually too narrow, and its spin splittings have had only one test against measurement (Sakano et al., arXiv:1205.3005)."}, "notes": ["The bands, and so the gap, were made self-consistent with spin–orbit coupling, with no atom moved.", "The crystal has an inversion, which with time reversal keeps every level twofold, so no band's spins are split.", "Coordinates of k are in the reciprocal axes of the conventional cell.", "The remaining notes are on the crystal's structure and ground state.", "In a crystal of molecules, the gap in r²SCAN+rVV10 was typically 35 to 45% narrower than by G₀W₀ in our tests."], "values": {"r²SCAN_gap_without_the_coupling_eV": 3.27, "r²SCAN_gap_with_the_coupling_eV": 3.27, "valence_top_at": "near k = (0.5, −0.42, 0)", "conduction_bottom_at": "zone-boundary point k = (0.5, 0, 0)", "valence_spin_splitting_meV": 0, "valence_spin_splitting_coefficient_α_eV_Å": 0, "conduction_spin_splitting_meV": 0, "conduction_spin_splitting_coefficient_α_eV_Å": 0}, "structure": {"cell": {"a": 5.362, "b": 9.196, "c": 12.775, "alpha": 94.97, "beta": 97.03, "gamma": 98.75}, "sites": [["C", "2i", 0.0273, 0.2872, 0.2966], ["C", "2i", 0.0232, 0.7512, 0.5189], ["C", "2i", 0.0829, 0.6848, 0.6117], ["C", "2i", 0.1573, 0.1542, 0.4881], ["C", "2i", 0.2017, 0.1912, 0.3035], ["C", "2i", 0.2437, 0.0892, 0.8177], ["C", "2i", 0.2652, 0.1262, 0.3973], ["C", "2i", 0.3602, 0.2423, 0.8742], ["H", "2i", 0.0197, 0.6615, 0.7748], ["H", "2i", 0.0184, 0.3185, 0.8299], ["H", "2i", 0.0375, 0.2643, 0.9491], ["H", "2i", 0.1265, 0.0252, 0.8673], ["H", "2i", 0.1225, 0.1002, 0.7446], ["H", "2i", 0.1914, 0.7171, 0.3691], ["H", "2i", 0.2103, 0.1081, 0.5611], ["H", "2i", 0.207, 0.4308, 0.9291], ["H", "2i", 0.2927, 0.1657, 0.2345], ["H", "2i", 0.3016, 0.0255, 0.0432], ["H", "2i", 0.3174, 0.5119, 0.6336], ["H", "2i", 0.4048, 0.0522, 0.3974], ["H", "2i", 0.3941, 0.0283, 0.7983], ["H", "2i", 0.4204, 0.4459, 0.1166], ["P", "2i", 0.4519, 0.7737, -0.0026], ["P", "2i", 0.4654, 0.6511, 0.2185], ["O", "2i", 0.239, 0.8568, 0.0192], ["O", "2i", 0.2763, 0.7402, 0.2595], ["O", "2i", 0.3049, 0.509, 0.1499], ["O", "2i", 0.3471, 0.1369, 0.0631], ["O", "2i", 0.3287, 0.3861, 0.7023], ["O", "2i", 0.3758, 0.6225, 0.9367], ["N", "2i", 0.145, 0.3215, 0.8987], ["N", "2i", 0.1664, 0.696, 0.4485], ["N", "2i", 0.2512, 0.5941, 0.5868], ["N", "2i", 0.2999, 0.6014, 0.4894]], "relaxed_in": "r²SCAN+rVV10", "starting_structure": "a measured one from the Crystallography Open Database"}, "ground_state": {"method": "r²SCAN+rVV10", "program": "dft", "energy_above_hull_meV_per_atom": 205, "magnetic_order": "none"}, "notes_on_the_results": {"notes": ["Without the coupling, neither edge is a threefold level that lies clear of the other bands, so no split-off energy is given."]}, "run_times": {"this_property": ["r²SCAN single point, 2 runs (68 atoms): 8 s (20 k-points) and 21 s (80 k-points) on 16 vCPUs (AMD EPYC).", "r²SCAN single point with band energies, 3 runs (68 atoms, 20 k-points): from 15 s (bands at 30 k-points) to 27 s (bands at 82 k-points) on 16 vCPUs (AMD EPYC), summing to 67 s.", "r²SCAN+SOC single point with band energies (68 atoms, 20 k-points, with a search for the band edges over many further k-points): 71 s on 16 vCPUs (Intel Xeon).", "Together these used 45 vCPU-minutes."]}}